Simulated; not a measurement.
{"formula": "TaCoSi", "space_group": "Pnma", "property": "plasma frequency and Fermi velocity", "method": {"name": "r²SCAN", "program": "The DFT code and BoltzTraP2 26.3.1", "known_error": "In our tests on 28 metals, its plasma frequencies missed the measured ones by 13% in the median and were mostly too high, most of all in the magnets Fe and FeSn, at 1.7 and 2.6 times the measured."}, "notes": ["BoltzTraP2 interpolated the bands from 570 irreducible k-points. The sums over the Fermi surface are at 300 K, without spin–orbit coupling. The plasma frequency is Drude's, unscreened. All electrons are taken to have one mean free path λ, which isn't calculated. Correlations that make electrons heavier are left out."], "caution": "Some of these results are doubtful; see the notes after them.", "values": {"plasma_frequency_eV": 1.48, "rms_fermi_velocity_1e5_m_per_s": 2.23, "resistivity_times_mean_free_path_1e-16_ohm_m2": 55.0, "lowest_plasma_frequency_eV": 1.18, "highest_plasma_frequency_eV": 1.75, "resistivity_times_mean_free_path_along_best_axis_1e-16_ohm_m2": 41.2, "resistivity_times_mean_free_path_along_worst_axis_1e-16_ohm_m2": 75.7}, "structure": {"cell": {"a": 6.179, "b": 3.631, "c": 6.972}, "sites": [["Ta", "4c", 0.0193, 0.25, 0.1799], ["Co", "4c", 0.1404, 0.25, 0.564], ["Si", "4c", 0.2756, 0.25, 0.883]], "relaxed_in": "r²SCAN", "starting_structure": "a calculated one from the Materials Project"}, "ground_state": {"method": "r²SCAN", "program": "dft", "energy_above_hull_meV_per_atom": 0, "magnetic_order": "none"}, "notes_on_the_results": {"notes": ["The plasma frequency is 1.75 eV along b, 1.45 along c and 1.18 along a, with a root mean square of 1.48.", "The resistivity times λ is 41.2 × 10⁻¹⁶ Ω m² along b, 58.7 along c and 75.7 along a, with a harmonic mean of 55.0.", "In this method it has few carriers, whose number rests on a slight overlap of the bands, so these figures are only rough."]}, "run_times": {"this_property": ["r²SCAN single point with band energies, 5 runs (12 atoms, 320 k-points): from 8 s (bands at 96 k-points) to 25 s (bands at 570 k-points) on 16 vCPUs (AMD EPYC), summing to 85 s.", "BoltzTraP2, band interpolation and Boltzmann transport, 3 runs (12 atoms, 6 bands): from 2 s (96 irreducible k-points) to 4 s (570 irreducible k-points) on 4 vCPUs (AMD EPYC), summing to 8 s.", "Together these used 23 vCPU-minutes."]}}